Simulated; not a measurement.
{"formula": "YAsO4", "space_group": "I4_1/amd", "property": "surface energy and band edges", "of": {"face": "(1 0 1)", "termination": "Y, with 2 O at 0.36 Å beneath it as cut"}, "method": {"name": "r²SCAN on a slab, with HSE06 for the band edges that are marked so", "program": "dft", "known_error": "In our tests on ten faces, ionisation energies were on average 0.4 eV off in HSE06 and 0.8 in r²SCAN, and up to 1.1 and 1.7 too low (MgO), and seven faces' affinities 0.3 and 0.4 eV off on average, and up to 0.9 and 1.2; the surface energy is untested."}, "notes": ["The band edges are the crystal's own, and leave out the face's states in the gap.", "The cut breaks 17.9 Y–O (2.30 to 2.42 Å) bonds per nm², for the two new faces together.", "The slab is bare and stoichiometric. A learned potential (PET-OMat) chose its cut and starting positions, from which r²SCAN relaxed it, with its middle held. A reconstruction may have been missed.", "The remaining notes are on the crystal's structure and ground state.", "The gap in r²SCAN is typically 20 to 30% too narrow, by our tests."], "structure": {"origin_choice": 2, "cell": {"a": 7.067, "c": 6.297}, "sites": [["Y", "4a", 0, 0.75, 0.125], ["As", "4b", 0, 0.25, 0.375], ["O", "16h", 0, 0.0686, 0.2008]], "relaxed_in": "r²SCAN", "starting_structure": "a calculated one from the Materials Project", "slab": {"atoms": 60, "thickness_A": 23.5, "surface_cell": {"a": 5.91, "b": 5.91, "gamma": 106.5}}}, "values": {"surface_energy_J_per_m2": 1.16, "ionisation_energy_eV": 6.05, "electron_affinity_eV": 1.18, "ionisation_energy_hse06_eV": 6.88, "electron_affinity_hse06_eV": 0.76, "gap_at_face_eV": 4.46, "filled_surface_states_above_valence_top_eV": 0.4, "tensile_surface_stress_averaged_over_directions_N_per_m": 0.5, "outer_atoms_move_out_from_slab_middle_A": {"Y": -0.33}}, "ground_state": {"method": "r²SCAN", "program": "dft", "energy_above_hull_meV_per_atom": 0, "magnetic_order": "none"}, "run_times": {"this_property": ["The learned potential PET-OMat, first guess at the structure, which DFT may not use (12 atoms): 9 s on 4 vCPUs (AMD EPYC).", "The learned potential PET-OMat, screening and relaxations of candidate slabs, 3 runs (at most 128 atoms): from 95 s (1 face) to 9.0 min (13 faces) on 16 vCPUs (AMD EPYC), summing to 12 min.", "r²SCAN relaxation in a fixed cell, 4 runs (9 k-points, cell with vacuum): from 19 s (36 atoms, 5 steps) to 20 s (60 atoms, 4 steps) on 16 vCPUs, summing to 79 s.", "r²SCAN relaxation in a fixed cell, 2 runs (36 atoms, 9 k-points, cell with vacuum, 4 steps): 22 to 51 s each on 4 vCPUs (Intel Xeon).", "r²SCAN single point, 8 runs: from 6 s (12 atoms, 96 k-points) to 38 s (36 atoms, 16 k-points, cell with vacuum) on 4 vCPUs, summing to 2.8 min.", "r²SCAN single point, 4 runs (cell with vacuum): from 16 s (36 atoms, 16 k-points) to 25 s (60 atoms, 16 k-points) on 16 vCPUs, summing to 85 s.", "r²SCAN single point with band energies, 3 runs (60 atoms, cell with vacuum): from 38 s (16 k-points, bands at 24 k-points) to 60 s (16 k-points, bands at 38 k-points) on 16 vCPUs (AMD EPYC), summing to 2.4 min.", "r²SCAN single point with band energies, 2 runs (12 atoms, bands at 1 k-point): 6 s (32 k-points) and 6 s (45 k-points) on 4 vCPUs (AMD EPYC).", "HSE06 single point with band energies (12 atoms, 32 k-points, bands at 2 k-points): 10 s on 16 vCPUs (AMD EPYC).", "HSE06 single point, 3 runs (36 atoms, cell with vacuum): from 3.6 min (4 k-points) to 5.8 min (9 k-points) on 16 vCPUs (AMD EPYC), summing to 15 min.", "Together these used 8.9 vCPU-hours.", "These runs were for 3 cuts of its faces together."]}}